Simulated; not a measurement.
{"formula": "Zr5Fe4Ir", "space_group": "P4/mmm", "property": "relaxed structure and formation energy", "method": {"name": "r²SCAN", "program": "dft", "known_error": "On magnetic metals in our tests, it missed measured formation enthalpies by 0.08 eV per atom and volumes by 2% on average. Its competing phases and elements may have used any of our builds. Put on one zero, their energies agreed within 0.13 meV per atom in nine of ten, but about one magnetic run in fifty ended in another state."}, "notes": ["The values with spin–orbit coupling rest on a further run, with no atom moved and the spins started along c. All the others leave it out.", "The hull is built from a list of measured and predicted phases of these elements, in the same method. Most of those were relaxed by a learned potential and then loosely by DFT, which in a few left the potential's cell as it was.", "In our tests the cohesive energies of 22 transition metals missed by 0.4 eV per atom on average, and a compound carries its elements' errors in proportion.", "The states at the Fermi level are averaged over about 0.1 eV.", "A label such as Zr1 counts that element's sites, in the structure's order.", "The formation energy is relative to ω-Zr (lower in r²SCAN than its usual form), ferromagnetic bcc Fe and fcc Ir.", "Our list of phases has no other structure of this formula, so none was compared.", "r²SCAN puts the magnetic metals Cr, Fe and Co too low in energy beside many of their compounds, so one that has been made can seem unstable, most of all where that element is among its competing phases. In our tests, the formation energies of CoSb, Co₂P, Zr₂Co, HfCo₂, FeGe, FeSi and Cr₃Si lay about 0.1 to 0.2 eV per atom above measured ones, but those of Pt's alloys with Cr or Fe (CrPt₃, FePt, FePt₃ and Fe₃Pt) lay about as far below.", "r²SCAN can give a metal moments that are too large, or that the real one lacks, and can choose the wrong order."], "caution": "Some of these results are doubtful; see the notes after them.", "values": {"formation_energy_eV_per_atom": -0.222, "energy_above_hull_meV_per_atom": 127, "cohesive_energy_eV_per_atom": 5.65, "band_gap_eV": 0.0, "states_at_fermi_level_per_eV_per_atom": 0.73, "unenhanced_sommerfeld_coefficient_mJ_per_K2_per_mol_of_atoms": 1.73, "density_g_per_cm3": 8.57, "volume_Å3_per_atom": 16.9, "magnetic_order": "ferrimagnetic", "kind_of_order_is_decided_in_this_method": false, "net_moment_μB_per_formula_unit": 3.2, "formation_energy_with_spin_orbit_eV_per_atom": -0.222, "band_gap_with_spin_orbit_eV": 0.0, "states_at_fermi_level_with_spin_orbit_per_eV_per_atom": 0.73, "dimensions_of_bonding": 3, "is_polar": false, "nearest_neighbours_Å": {"Zr–Fe": 2.74, "Zr–Ir": 2.85}, "neighbours": {"Zr1": "8 Fe at 2.80 Å and 6 Zr (4 at 3.23 and 2 at 3.24 Å)", "Zr2": "8 Fe (4 at 2.80 and 4 at 2.81 Å) and 6 Zr (1 at 3.17, 4 at 3.23 and 1 at 3.24 Å)", "Zr3": "4 Fe at 2.74 Å, 4 Ir at 2.85 Å and 6 Zr (1 at 3.17, 4 at 3.23 and 1 at 3.41 Å)", "Ir": "8 Zr at 2.85 Å, 2 Fe at 3.23 Å and 4 Ir at 3.23 Å", "Fe1": "8 Zr at 2.80 Å and 6 Fe (5 at 3.23 and 1 at 3.27 Å)", "Fe2": "8 Zr (4 at 2.74 and 4 at 2.81 Å), 1 Ir at 3.23 Å and 5 Fe (4 at 3.23 and 1 at 3.27 Å)"}, "lowest_mixture_of_other_formulas": [{"formula": "ZrFe2", "space_group": "Fd-3m", "share_of_atoms": 0.6, "formation_energy_eV_per_atom": -0.199, "structure_is_from": "the Materials Project"}, {"formula": "Zr2Ir", "space_group": "Pnma", "share_of_atoms": 0.3, "formation_energy_eV_per_atom": -0.765, "structure_is_from": "Alexandria"}, {"formula": "Zr", "share_of_atoms": 0.1}], "energy_above_that_mixture_meV_per_atom": 127}, "structure": {"cell": {"a": 3.227, "c": 16.231}, "sites": [["Zr", "1a", 0, 0, 0], ["Zr", "2g", 0, 0, 0.1999], ["Zr", "2g", 0, 0, 0.395], ["Ir", "1d", 0.5, 0.5, 0.5], ["Fe", "2h", 0.5, 0.5, 0.0996], ["Fe", "2h", 0.5, 0.5, 0.3013]], "relaxed_in": "r²SCAN", "before_relaxation": {"source": "a guess, made by putting other elements into a known structure and scaling its cell", "space_group": "P4/mmm", "cell": {"a": 3.207, "c": 15.844}, "sites": [["Zr", "1a", 0, 0, 0], ["Zr", "2g", 0, 0, 0.2031], ["Zr", "2g", 0, 0, 0.4055], ["Ir", "1d", 0.5, 0.5, 0.5], ["Fe", "2h", 0.5, 0.5, 0.1019], ["Fe", "2h", 0.5, 0.5, 0.3059]]}}, "notes_on_the_results": {"notes": ["DFT reaches this structure both by itself and after a learned potential has taken the relaxation's first steps. No distortion of lower symmetry was looked for, except any that an order of spins or orbitals brings, so the crystal may be unstable against one.", "The magnetic order is undecided, since the lowest states are too close to rank with confidence."]}, "run_times": {"relaxation_and_ground_state": ["The learned potential PET-OMat, first guess at the structure, which DFT may not use (10 atoms): 13 s on 4 vCPUs (AMD EPYC).", "r²SCAN single point, 4 runs (10 atoms, spin-polarised): from 26 s (50 k-points) to 65 s (256 k-points, light settings) on 4 vCPUs (AMD EPYC), summing to 2.9 min.", "r²SCAN relaxation, 6 runs (spin-polarised): from 23 s (10 atoms, 484 k-points, 5 steps) to 45 s (20 atoms, 128 k-points, 6 steps) on 16 vCPUs (AMD EPYC), summing to 3.2 min.", "r²SCAN relaxation (10 atoms, 98 k-points, spin-polarised, 5 steps): 53 s on 4 vCPUs (AMD EPYC).", "r²SCAN single point, 12 runs (10 atoms): from 14 s (256 k-points, light settings) to 83 s (484 k-points, spin-polarised) on 4 vCPUs (AMD EPYC), summing to 8.0 min.", "r²SCAN single point, 25 runs (spin-polarised): from 12 s (20 atoms, 128 k-points, light settings) to 64 s (20 atoms, 242 k-points) on 16 vCPUs (AMD EPYC), summing to 9.5 min.", "r²SCAN single point with band energies (10 atoms, 484 k-points, bands at 145 k-points, spin-polarised): 23 s on 16 vCPUs (AMD EPYC).", "r²SCAN single point with density of states (10 atoms, 100 k-points, 800-point k-mesh for the density of states, spin-polarised): 12 s on 16 vCPUs (AMD EPYC).", "r²SCAN+SOC single point with density of states (10 atoms, 100 k-points, 800-point k-mesh for the density of states): 28 s on 16 vCPUs (AMD EPYC).", "Together these used 4.5 vCPU-hours."]}}